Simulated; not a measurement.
{"material": "amorphous Hf₇₀La₃₀ oxynitride with 50% N", "nominal_atomic_percent": {"Hf": 28.23, "La": 12.1, "N": 29.84, "O": 29.84}, "how_its_cells_were_made": "The learned potential PET-MAD-S 1.6 cooled 6 melts of about 101 atoms (starting temperature 4400 to 4500 K) at 97 to 99 K/ps, with its pressure corrected to DFT's, to 45% of their starting temperature, and then to 300 K in a few ps. VASP, in r²SCAN+rVV10 without spin, then relaxed each glass's atoms and volume at 0 K. Springs kept the hot anions from pairing. So fast a quench leaves more disorder than a real glass has, and the composition may really crystallise or unmix.", "cell": "Number 4 of 6. One cell's values scatter about the glass's.", "atoms_in_the_cell": {"Hf": 28, "La": 12, "N": 30, "O": 29}, "structure": {"method": "A learned potential's quench, last relaxed in r²SCAN+rVV10 by our DFT code.", "cubic_cell_side_angstrom": 11.436, "positions_angstrom": {"Hf": [[6.44, 9.58, 7.63], [4.74, 2.4, 2.61], [0.38, 3.74, 10.96], [10.7, 8.3, 4.24], [5.92, 9.83, 4.46], [10.78, 11.29, 1.78], [8.81, 3.06, 8.38], [2.64, 7.24, 11.08], [3.84, 1.15, 8.56], [10.88, 2.9, 2.23], [5.3, 7.93, 2.22], [5.91, 1.08, 5.96], [3.44, 10.44, 6.4], [3.34, 4.19, 10.1], [6.35, 7.09, 5.54], [8.18, 8.94, 2.05], [10.97, 8.5, 10.75], [7.06, 0.43, 2.17], [8.81, 0.13, 6.8], [8.71, 5.72, 6.71], [11.33, 5.39, 5.15], [1.66, 9.28, 8.67], [11.22, 6.21, 2.05], [5.27, 4.96, 0.91], [8.55, 3.32, 0.52], [2.61, 1.46, 0.44], [5.75, 1.96, 10.92], [0.03, 11.36, 4.87]], "La": [[0.88, 5.43, 8.24], [2.44, 2.6, 5.25], [9.03, 2.81, 4.88], [9.9, 8.57, 7.75], [4.97, 9.88, 11.0], [7.21, 6.79, 10.18], [7.97, 5.66, 2.84], [8.83, 11.29, 10.35], [0.38, 1.05, 8.74], [2.58, 10.27, 2.76], [2.95, 7.06, 5.24], [5.38, 4.22, 7.27]], "N": [[6.07, 10.13, 2.35], [5.16, 8.76, 6.13], [8.31, 10.27, 8.22], [5.1, 11.21, 7.68], [3.57, 0.91, 2.22], [4.23, 3.17, 0.58], [11.32, 10.2, 9.55], [0.13, 9.98, 3.31], [4.25, 2.23, 6.65], [10.95, 1.29, 3.45], [9.98, 1.59, 0.67], [6.9, 7.98, 0.86], [0.72, 6.96, 3.85], [9.68, 7.47, 2.59], [10.21, 7.0, 5.91], [4.36, 5.97, 10.92], [3.07, 8.78, 9.92], [10.06, 4.2, 6.59], [10.77, 4.55, 3.48], [4.18, 0.66, 10.59], [10.31, 4.62, 0.76], [0.53, 7.59, 9.04], [2.29, 11.36, 7.93], [7.2, 4.92, 0.44], [7.2, 10.83, 5.69], [7.52, 5.24, 5.23], [1.61, 5.26, 10.58], [7.61, 2.07, 6.8], [6.99, 8.0, 3.79], [1.98, 2.46, 9.99]], "O": [[6.81, 0.16, 0.08], [10.58, 1.17, 6.23], [8.74, 10.95, 2.58], [4.52, 11.24, 4.87], [1.22, 2.9, 1.24], [4.01, 8.6, 3.74], [6.55, 2.32, 1.37], [7.76, 2.48, 10.15], [9.29, 7.8, 10.0], [8.66, 3.23, 2.55], [3.25, 4.9, 8.25], [4.78, 5.9, 5.79], [10.67, 3.56, 9.28], [10.17, 10.0, 5.8], [9.5, 1.17, 8.57], [6.29, 1.55, 3.84], [1.99, 11.42, 5.09], [2.23, 8.8, 6.69], [1.67, 4.91, 5.89], [7.54, 7.51, 7.17], [7.75, 4.85, 8.37], [9.82, 9.74, 0.63], [5.36, 5.96, 2.63], [3.64, 8.37, 1.1], [6.11, 8.73, 9.4], [0.75, 7.49, 0.69], [3.74, 3.53, 3.81], [4.97, 2.96, 9.3], [1.25, 11.39, 0.95]]}}, "density": {"method": "The volume that VASP's r²SCAN+rVV10 gave after the learned potential's quench.", "known_error": "It was 4% from the measured density (root mean square) in 45 oxide glasses and dense films.", "g_per_cm3": 8.38}, "thermal_conductivity": {"method": "Calculated by the harmonic theory of Allen and Feldman, in r²SCAN+rVV10 without spin, by our plane-wave PAW DFT code. That relaxed the cell's atoms again at its volume, to 0.003 eV/Å, and found its force constants by perturbation theory, at 500 eV and Γ. They were interpolated to 4×4×4 wavevectors, with the long-ranged forces of the Born charges. A mode's diffusivity sums its couplings to the others by the heat flux, and we gave that sum's delta function a Gaussian's standard deviation of 0.98 meV, which is four spacings of the lower half of the modes. The modes have Bose–Einstein statistics, and the structure is frozen at every temperature. Anharmonicity, the long free paths of sound waves, any electrons' heat and a film's interfaces are left out.", "known_error": "It usually reads low, and it failed its check on films. For about 55 bulk oxide glasses at room temperature, it gave a median 0.8 of the measured value, and 0.65 to 1.1 for eight in ten. About a quarter of those were measured as diffusivities, which we multiplied by our own heat capacities. For 19 oxide and nitride films the median was 0.8 too, but that range was 0.5 to 1.6, and it predicted the changes between one laboratory's films no better than assuming none. In–Zn and In–Ga–Zn oxides read 0.45 to 0.75, and no oxide of Hf or Zr could be checked. Other temperatures are nearly unchecked, and the cold values can be much lower still, as Si₃N₄'s was at 100 K.", "cautions": ["Some of these results are doubtful; see the notes after them."], "at_300_k_w_per_m_k": 0.682, "along_x_y_and_z_at_300_k_w_per_m_k": [0.678, 0.681, 0.686], "by_temperature_w_per_m_k": {"100 K": 0.37, "150 K": 0.486, "200 K": 0.574, "250 K": 0.637, "300 K": 0.682, "400 K": 0.737, "500 K": 0.768, "600 K": 0.786}, "notes_on_the_results": {"cautions": ["In this cell, some interpolated modes away from Γ are imaginary, and are left out."]}}, "dielectric_response": {"method": "Perturbation theory in r²SCAN+rVV10 by our DFT code, on a shifted 2×2×2 mesh, with the ions' part from the harmonic modes at Γ. One soft mode can dominate that part in a cell.", "known_error": "These weren't themselves checked against measurements. In 356 oxide cells both constants were a median 2% above those of a method in VASP, whose static constant erred by about 25% against measured oxides. That one was 1.6 to 1.8 times too high for five of nine films with much La or Zr, and only 0.4 to 0.6 of the four highest measured constants, those of Nb₂O₅, SrTa₂O₆, LaLuO₃ and a bismuth borate.", "electronic_dielectric_constant": 5.64, "static_dielectric_constant": 25.8, "mean_born_charges_e": {"Hf": 4.44, "La": 4.25, "N": -3.24, "O": -2.69}}, "run_times": ["r²SCAN+rVV10 relaxation, perturbation theory with a field and Allen–Feldman sums in our DFT code (99 atoms): 1,021 s on 16 vCPUs (AMD EPYC)."]}